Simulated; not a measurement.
{"formula": "Ni8PtB2", "space_group": "C2/m", "property": "Bader charges", "method": {"name": "r²SCAN, with Bader's analysis of the density", "program": "our DFT code", "known_error": "In our tests on over 100 crystals, our DFT code's and VASP's mean charges of an element differed by 0.01 e in the median, and by about 0.3 e at most, in perchlorates, where our DFT code's match a calculation with all the electrons."}, "notes": ["A Bader charge is not an oxidation state: in a salt it's usually smaller, and in an alloy it also counts how the atoms share the space.", "Our own script averages the atoms' charges, and gives any maximum of the density on a bond between two like atoms of a non-metal or metalloid to those atoms.", "Electrons between the atoms, as in an electride, count as an atom's unless the density has a maximum there.", "The values leave out spin–orbit coupling."], "caution": "The crystal's structure or ground state is in some doubt; see the notes after the results.", "structure": {"cell": {"a": 6.309, "b": 9.413, "c": 3.9, "beta": 103.34}, "sites": [["Ni", "4g", 0, 0.2592, 0], ["Ni", "4i", 0.3981, 0, 0.2089], ["Ni", "8j", 0.2001, 0.1327, 0.585], ["Pt", "2a", 0, 0, 0], ["B", "4h", 0, 0.3181, 0.5]], "relaxed_in": "r²SCAN", "starting_structure": "a calculated one from the Alexandria database"}, "values": {"mean_charges_e": {"Ni": 0.14, "Pt": -0.67, "B": -0.23}, "mean_basin_volumes_Å3": {"Ni": 10.2, "Pt": 16.9, "B": 7.1}}, "ground_state": {"method": "r²SCAN", "program": "our DFT code", "energy_above_hull_meV_per_atom": 98, "magnetic_order": "ferromagnetic", "kind_of_order_is_decided_in_this_method": false}, "notes_on_the_results": {"notes": ["The remaining notes are on the crystal's structure and ground state.", "The magnetic order is undecided, since the lowest states are too close to rank with confidence. DFT often gives a metal weak moments that the real one lacks, so this one's may not be real.", "The moments vanish in a run with spin–orbit coupling, so the magnetic order that is given may exist only without it."]}, "run_times": {"this_property": ["Our DFT code, r²SCAN single point with Bader charges (11 atoms, 896 k-points, spin-polarised): 3.4 min on 16 vCPUs (Intel Xeon)."]}}